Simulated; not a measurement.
{"formula": "Bi2MgPtO6", "space_group": "P2_1/c", "property": "band gap", "method": {"name": "HSE06, without phonons or spin–orbit coupling, but for the values that name the coupling", "program": "dft", "known_error": "We have no test on such crystals, and in our tests on nine compounds of Pd, Pt or Ir without moments, none an oxide, fluoride or chloride, HSE06 missed the measured gap by 0.3 eV on average, either way."}, "notes": ["If this gap lies between the filled and the empty d levels of Pt, excitations within that shell can absorb light far below it.", "The change that spin–orbit coupling makes to the gap is from HSE06 made self-consistent with it.", "Coordinates of k are in the reciprocal axes of the conventional cell."], "structure": {"cell": {"a": 5.541, "b": 5.76, "c": 9.509, "beta": 123.99}, "sites": [["Bi", "4e", 0.2332, 0.0658, 0.7281], ["Mg", "2a", 0, 0, 0], ["Pt", "2d", 0.5, 0, 0.5], ["O", "4e", 0.1632, 0.0387, 0.2563], ["O", "4e", 0.2076, 0.6806, 0.0215], ["O", "4e", 0.3447, 0.2259, 0.0615]], "relaxed_in": "r²SCAN", "starting_structure": "a calculated one from the Alexandria database"}, "values": {"band_gap_eV": 2.73, "gap_type": "indirect", "valence_top_at": "zone-boundary point k = (0.5, 0, 0)", "conduction_bottom_at": "Γ", "least_direct_gap_eV": 2.9, "least_direct_gap_at": "Γ", "band_gap_with_spin_orbit_eV": 2.6, "least_direct_gap_with_spin_orbit_eV": 2.74}, "ground_state": {"method": "r²SCAN", "program": "dft", "energy_above_hull_meV_per_atom": 20, "band_gap_eV": 1.81, "band_gap_with_spin_orbit_eV": 1.7, "magnetic_order": "none"}, "run_times": {"this_property": ["HSE06 single point with band energies, 2 runs (20 atoms): 21 s (18 k-points, bands at 2 k-points) and 43 s (36 k-points, bands at 7 k-points) on 16 vCPUs (AMD EPYC).", "HSE06+SOC single point with band energies (20 atoms, 18 k-points, bands at 2 k-points): 80 s on 32 vCPUs (AMD EPYC).", "Together these used 60 vCPU-minutes."]}}